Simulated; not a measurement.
{"formula": "SiO2", "space_group": "C2/c", "property": "point defect", "of": {"defect": "interstitial Cu"}, "method": {"name": "HSE06 supercell at one k-point, with the atoms held where r²SCAN left them after a search in PBEsol, and corrected for its size", "program": "VASP 6.6.1, with our DFT code for the band gap and the permittivities, and pydefect 0.10.1 for the correction", "known_error": "Twelve levels of V to Ni in five semiconductors, none an oxide or halide, lay 0.2 eV too near the valence band on average and up to 0.75."}, "notes": ["Charges from +3 to −1 were calculated, in a supercell of 96 atoms whose images lie 11.3 Å apart. There, at one mean-value k-point, away from Γ, VASP relaxed 16 defect structures with PBEsol, and then, with r²SCAN, the best at each charge that the defect held. A relaxation stops, often at its first step in the second functional, once it is predicted to gain under 4 meV more in the first or 8 meV in the second, and that gain is counted. One that runs out of steps may have up to 50 meV left. The size correction (after Kumagai and Oba) uses a static permittivity of 5.0 to 5.2 by axis.", "VASP then ran HSE06 on four of the defect's structures and on the perfect cell, with the atoms held. Those are the states that were stable in r²SCAN or might become so, with any other spin that lay lowest in PBEsol but that neither of the two could hold, and the hybrid hasn't tested any other charge. The valence-band top is the perfect cell's highest level, moved by r²SCAN's step from its k-point to the true top, and the gap of 7.7 eV is HSE06's by our DFT code.", "Where Cu has a partly filled d or f shell, its levels are less sure, since its structures and spins come from semilocal functionals, and a hybrid too can misplace such a shell.", "Each charge's spin was chosen at a k-point that splits degenerate levels, and in PBEsol unless another came close there, so a higher one may be the true one. Only its likeliest places were calculated, so a lower one may have been missed. Only the nearest neighbours are listed, so longer bonds may be left out.", "The remaining notes are on the crystal's structure and ground state.", "The measured crystal that matches it was made under high pressure, and may be only metastable at normal pressure.", "A real form can lie above another if it is made at high pressure or temperature. DFT can also misrank two forms, as r²SCAN puts rutile above anatase, and hcp Co above bcc.", "The gap in r²SCAN is typically 20 to 30% too narrow, by our tests."], "caution": "Some of these results are doubtful; see the notes after them.", "values": {"host_band_gap_eV": 7.71, "stable_charges": [2, 1, 0, -1], "transition_levels": [{"charges": "+2/+1", "above_valence_band_eV": 1.38, "below_conduction_band_eV": 6.32}, {"charges": "+1/0", "above_valence_band_eV": 6.04, "below_conduction_band_eV": 1.67}, {"charges": "0/-1", "above_valence_band_eV": 6.07, "below_conduction_band_eV": 1.64}]}, "structure": {"cell": {"a": 7.148, "b": 12.396, "c": 7.134, "beta": 119.56}, "sites": [["Si", "8f", 0.1822, 0.1415, 0.0725], ["Si", "8f", 0.216, 0.4081, 0.4588], ["O", "4c", 0.25, 0.25, 0], ["O", "4e", 0, 0.3659, 0.25], ["O", "8f", 0.0759, 0.1261, 0.5606], ["O", "8f", 0.209, 0.4617, 0.977], ["O", "8f", 0.2343, 0.3536, 0.6721]], "relaxed_in": "r²SCAN", "starting_structure": "a measured one from the Crystallography Open Database"}, "ground_state": {"method": "r²SCAN", "program": "our DFT code", "energy_above_hull_meV_per_atom": 14, "magnetic_order": "none"}, "notes_on_the_results": {"notes": ["As the Fermi level rises through the gap, the defect's charge goes from +2 to +1, then 0, then −1. (+2/+1) lies 1.38 eV above the valence-band top and 6.32 eV below the conduction-band bottom. (+1/0) lies 6.04 eV above the valence-band top and 1.67 eV below the conduction-band bottom. (0/−1) lies 6.07 eV above the valence-band top and 1.64 eV below the conduction-band bottom.", "Counting from the valence-band top, the study from r²SCAN's energies, in the same gap, has (+2/+1) at 1.42 eV; (+1/0) at 5.88 eV; (0/−1) at 5.89 eV.", "At a charge of +1, it has 4 O at 2.03 to 2.15 Å. At a charge of 0, with one unpaired electron and 41% of the atoms' spin on one Cu, it has 4 O at 2.21 to 2.24 Å and 4 Si at 2.47 to 2.67 Å. At a charge of +2, with one unpaired electron and 76% of the atoms' spin on one Cu, it has 6 O at 1.88 to 2.28 Å. At a charge of −1, it has 4 O at 2.22 to 2.39 Å and 3 Si at 2.28 to 2.61 Å.", "The charge 0 is stable by only 0.02 eV, which is within this method's error, so it may not be stable at all. HSE06 often makes so wide a gap too narrow, by a few tenths of an eV or, in the widest, by over 2 eV, so levels may lie further from one edge or both than is given, and one just inside the true gap may be missed.", "The remaining notes are on the crystal's structure and ground state.", "The crystal lies 14 meV per atom above another structure of this formula, a measured one (COD 9005017) in space group P3_221."]}, "run_times": {"this_property": ["Our DFT code, r²SCAN single point (24 atoms, 40 k-points): 9 s on 4 vCPUs (Intel Xeon Platinum 8488C).", "Our DFT code, HSE06 single point with band energies (24 atoms, 3×3×3 k-mesh, bands at 1 k-point): 50 s on 16 vCPUs (Intel Xeon).", "Our DFT code, r²SCAN single point with band energies (24 atoms, 4×4×4 k-mesh, bands at 4 k-points): 15 s on 4 vCPUs (Intel Xeon 6975P-C).", "Our DFT code, r²SCAN DFPT Γ-point phonons, permittivity and Born charges with their ground state (24 atoms, 40 k-points, further k-points of its own for the field's response): 2.4 min on 4 vCPUs (Intel Xeon 6975P-C).", "pydefect, finite-size charge corrections, 22 runs: 1 to 3 s each on 4 vCPUs, summing to 49 s.", "Its runs, timed or not, include those on the perfect crystal, and the semilocal search for the defect's structures."]}}